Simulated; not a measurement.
{"material": "amorphous B₀.₈Ge₀.₂O₁.₆ on 4H-SiC", "family": "amorphous insulators on GaN and silicon carbide", "design": {"channel": "4H-SiC", "host": "B", "guest": "Ge", "share": 0.2, "nitrogen": 0}, "what": "one periodic stack of amorphous B₀.₈Ge₀.₂O₁.₆ and 4H-SiC(0001), with two interfaces", "formula": "B36C120Ge9H24O84Si120", "method": "Quenched from the melt with the learned potential PET-MAD, and partly relaxed in r²SCAN with the channel's inner planes held. The barriers use this stack's line-up, HSE06 edges for the channel, and dielectric-dependent PBE0 edges for the vibrating glass. The channel is two mirrored halves, whose backs are capped with hydrogen and face each other across a gap.", "check_against_measurements": {"summary": "Barriers for holes were compared with 18 photoemission values from three groups, mostly of simple oxides on GaN. A change of insulator within one group's values was 0.63 eV off, against 1.03 eV for predicting no change, but among the metal oxides alone it was hardly better than predicting no change. Barriers for electrons failed the same check (1.6 eV off, no better than no change), and oxynitrides, the interface's own dipole and the other properties are unchecked.", "properties": {"barrier for holes": {"bar": "missed, with an error in a change of 0.63 eV, where 0.5 was allowed and predicting no change gives 1.03", "least_change_taken_as_resolved": "0.65 eV"}}, "failed": {"barrier for electrons": "an error in a change of 1.63 eV, against a bar of 0.50 and 1.60 for predicting no change"}}, "known_limit": "Against 12 measured cases on GaN and SiC, ten of this method's conduction edges were within about 0.8 eV, as often high as low. MgO's was about 3 eV too low, and that of an oxide of Al and Ti 1.5 eV too high. So a change in the barrier for electrons between insulators was no better than predicting none.", "caveats": ["By our own rule, a cell is partly crystallised if its cations' strongest Bragg peak is over half a perfect crystal's. Glassy ones have 0.15 to 0.4 of it, and some lie between.", "The hybrid's gaps of these glasses can miss those of real films by about 2 eV either way. Silica's is 9.9 eV against a measured 8.9 (Afanas'ev and Stesmans, 2000), and MgO's barriers on GaN are 2.3 eV for holes and 0.1 for electrons, against a measured 1.2 and 2.8 (Supardan and colleagues, 2019)."], "quench_ps": 13.8, "partly_crystallised": false, "strongest_bragg_peak_of_the_cations": 0.152, "barriers_ev": {"electrons": 2.67, "holes": 3.638}, "r2scan_gap_at_one_k_point_ev": 0.002, "largest_force_left_ev_angstrom": 0.251, "structure_from_learned_potential": {"lattice_angstrom": [[9.228, 5.328, 0.0], [-9.228, 5.328, 0.0], [0.0, 0.0, 46.749]], "sites_fractional": [["Si", 0.9966, 0.4965, 0.5862], ["Si", 0.1603, 0.8376, 0.5892], ["Si", 0.9986, 0.9965, 0.5878], ["Si", 0.1708, 0.3408, 0.587], ["Si", 0.3398, 0.6767, 0.5869], ["Si", 0.3422, 0.1715, 0.5863], ["Si", 0.5088, 0.5089, 0.5869], ["Si", 0.6622, 0.8376, 0.5859], ["Si", 0.5005, 0.9966, 0.5855], ["Si", 0.6637, 0.3323, 0.5855], ["Si", 0.8292, 0.6664, 0.5846], ["Si", 0.8364, 0.1719, 0.586], ["C", 0.1648, 0.6687, 0.5752], ["C", 0.3323, 0.9999, 0.5734], ["C", 0.1696, 0.1694, 0.575], ["C", 0.3382, 0.5054, 0.5739], ["C", 0.4999, 0.8353, 0.57], ["C", 0.5025, 0.3396, 0.5719], ["C", 0.6673, 0.6729, 0.5715], ["C", 0.835, 0.0036, 0.5738], ["C", 0.6672, 0.1676, 0.5724], ["C", 0.8318, 0.4989, 0.5725], ["C", 0.9974, 0.8327, 0.5721], ["C", 0.0037, 0.3354, 0.5719], ["Si", 0.1664, 0.6677, 0.5336], ["Si", 0.3326, 0.9992, 0.533], ["Si", 0.1671, 0.1671, 0.5335], ["Si", 0.3346, 0.5012, 0.5331], ["Si", 0.4998, 0.8334, 0.5315], ["Si", 0.5004, 0.3347, 0.5322], ["Si", 0.6663, 0.6679, 0.5321], ["Si", 0.8336, 0.0004, 0.533], ["Si", 0.6666, 0.1665, 0.5324], ["Si", 0.833, 0.4995, 0.5324], ["Si", 0.9998, 0.8333, 0.5325], ["Si", 0.0009, 0.3337, 0.5322], ["C", 0.1667, 0.5, 0.519], ["C", 0.3333, 0.8333, 0.519], ["C", 0.1667, 1.0, 0.519], ["C", 0.3333, 0.3333, 0.519], ["C", 0.5, 0.6667, 0.519], ["C", 0.5, 0.1667, 0.519], ["C", 0.6667, 0.5, 0.519], ["C", 0.8333, 0.8333, 0.519], ["C", 0.6667, 1.0, 0.519], ["C", 0.8333, 0.3333, 0.519], ["C", 0.0, 0.6667, 0.519], ["C", 0.0, 0.1667, 0.519], ["Si", 0.1667, 0.5, 0.4785], ["Si", 0.3333, 0.8333, 0.4785], ["Si", 0.1667, 1.0, 0.4785], ["Si", 0.3333, 0.3333, 0.4785], ["Si", 0.5, 0.6667, 0.4785], ["Si", 0.5, 0.1667, 0.4785], ["Si", 0.6667, 0.5, 0.4785], ["Si", 0.8333, 0.8333, 0.4785], ["Si", 0.6667, 1.0, 0.4785], ["Si", 0.8333, 0.3333, 0.4785], ["Si", 0.0, 0.6667, 0.4785], ["Si", 0.0, 0.1667, 0.4785], ["C", 0.1667, 0.6667, 0.465], ["C", 0.3333, 0.0, 0.465], ["C", 0.1667, 0.1667, 0.465], ["C", 0.3333, 0.5, 0.465], ["C", 0.5, 0.8333, 0.465], ["C", 0.5, 0.3333, 0.465], ["C", 0.6667, 0.6667, 0.465], ["C", 0.8333, 0.0, 0.465], ["C", 0.6667, 0.1667, 0.465], ["C", 0.8333, 0.5, 0.465], ["C", 0.0, 0.8333, 0.465], ["C", 0.0, 0.3333, 0.465], ["Si", 0.1667, 0.6667, 0.4246], ["Si", 0.3333, 0.0, 0.4246], ["Si", 0.1667, 0.1667, 0.4246], ["Si", 0.3333, 0.5, 0.4246], ["Si", 0.5, 0.8333, 0.4246], ["Si", 0.5, 0.3333, 0.4246], ["Si", 0.6667, 0.6667, 0.4246], ["Si", 0.8333, 0.0, 0.4246], ["Si", 0.6667, 0.1667, 0.4246], ["Si", 0.8333, 0.5, 0.4246], ["Si", 0.0, 0.8333, 0.4246], ["Si", 0.0, 0.3333, 0.4246], ["C", 1.0, 0.5, 0.4113], ["C", 0.1667, 0.8333, 0.4113], ["C", 0.0, 0.0, 0.4113], ["C", 0.1667, 0.3333, 0.4113], ["C", 0.3333, 0.6667, 0.4113], ["C", 0.3333, 0.1667, 0.4113], ["C", 0.5, 0.5, 0.4113], ["C", 0.6667, 0.8333, 0.4113], ["C", 0.5, 1.0, 0.4113], ["C", 0.6667, 0.3333, 0.4113], ["C", 0.8333, 0.6667, 0.4113], ["C", 0.8333, 0.1667, 0.4113], ["Si", 1.0, 0.5, 0.3708], ["Si", 0.1667, 0.8333, 0.3708], ["Si", 0.0, 0.0, 0.3708], ["Si", 0.1667, 0.3333, 0.3708], ["Si", 0.3333, 0.6667, 0.3708], ["Si", 0.3333, 0.1667, 0.3708], ["Si", 0.5, 0.5, 0.3708], ["Si", 0.6667, 0.8333, 0.3708], ["Si", 0.5, 1.0, 0.3708], ["Si", 0.6667, 0.3333, 0.3708], ["Si", 0.8333, 0.6667, 0.3708], ["Si", 0.8333, 0.1667, 0.3708], ["C", 0.1667, 0.6667, 0.3573], ["C", 0.3333, 0.0, 0.3573], ["C", 0.1667, 0.1667, 0.3573], ["C", 0.3333, 0.5, 0.3573], ["C", 0.5, 0.8333, 0.3573], ["C", 0.5, 0.3333, 0.3573], ["C", 0.6667, 0.6667, 0.3573], ["C", 0.8333, 0.0, 0.3573], ["C", 0.6667, 0.1667, 0.3573], ["C", 0.8333, 0.5, 0.3573], ["C", 0.0, 0.8333, 0.3573], ["C", 0.0, 0.3333, 0.3573], ["H", 0.1667, 0.6667, 0.3344], ["H", 0.3333, 0.0, 0.3344], ["H", 0.1667, 0.1667, 0.3344], ["H", 0.3333, 0.5, 0.3344], ["H", 0.5, 0.8333, 0.3344], ["H", 0.5, 0.3333, 0.3344], ["H", 0.6667, 0.6667, 0.3344], ["H", 0.8333, 0.0, 0.3344], ["H", 0.6667, 0.1667, 0.3344], ["H", 0.8333, 0.5, 0.3344], ["H", 0.0, 0.8333, 0.3344], ["H", 0.0, 0.3333, 0.3344], ["Si", 0.9908, 0.5027, 0.9981], ["Si", 0.1606, 0.8378, 0.9982], ["Si", 0.9998, 0.9996, 0.0014], ["Si", 0.1662, 0.3347, 0.9998], ["Si", 0.3319, 0.6686, 0.9991], ["Si", 0.3347, 0.1696, 0.0002], ["Si", 0.5002, 0.5015, 0.0012], ["Si", 0.6688, 0.8342, 0.9999], ["Si", 0.5075, 0.0069, 0.9981], ["Si", 0.6718, 0.3439, 0.0002], ["Si", 0.8323, 0.6647, 0.0017], ["Si", 0.8273, 0.1643, 0.9985], ["C", 0.1641, 0.6697, 0.0114], ["C", 0.3345, 0.0007, 0.0115], ["C", 0.167, 0.1684, 0.014], ["C", 0.3319, 0.5024, 0.0137], ["C", 0.5004, 0.8357, 0.0125], ["C", 0.4999, 0.3345, 0.0142], ["C", 0.6656, 0.6675, 0.0141], ["C", 0.8338, 0.0021, 0.0136], ["C", 0.6673, 0.1717, 0.0135], ["C", 0.8339, 0.5026, 0.0162], ["C", 0.9984, 0.834, 0.0148], ["C", 0.9976, 0.3346, 0.0111], ["Si", 0.1656, 0.6673, 0.0527], ["Si", 0.3338, 0.9999, 0.0529], ["Si", 0.1669, 0.1672, 0.0539], ["Si", 0.3329, 0.5006, 0.0538], ["Si", 0.5, 0.8338, 0.0531], ["Si", 0.5002, 0.3334, 0.0539], ["Si", 0.6664, 0.6667, 0.054], ["Si", 0.8333, 0.0005, 0.0537], ["Si", 0.6669, 0.1677, 0.0534], ["Si", 0.8337, 0.5001, 0.0547], ["Si", 1.0, 0.833, 0.0542], ["Si", 0.9991, 0.3336, 0.0526], ["C", 0.1667, 0.5, 0.0672], ["C", 0.3333, 0.8333, 0.0672], ["C", 0.1667, 1.0, 0.0672], ["C", 0.3333, 0.3333, 0.0672], ["C", 0.5, 0.6667, 0.0672], ["C", 0.5, 0.1667, 0.0672], ["C", 0.6667, 0.5, 0.0672], ["C", 0.8333, 0.8333, 0.0672], ["C", 0.6667, 1.0, 0.0672], ["C", 0.8333, 0.3333, 0.0672], ["C", 0.0, 0.6667, 0.0672], ["C", 0.0, 0.1667, 0.0672], ["Si", 0.1667, 0.5, 0.1077], ["Si", 0.3333, 0.8333, 0.1077], ["Si", 0.1667, 1.0, 0.1077], ["Si", 0.3333, 0.3333, 0.1077], ["Si", 0.5, 0.6667, 0.1077], ["Si", 0.5, 0.1667, 0.1077], ["Si", 0.6667, 0.5, 0.1077], ["Si", 0.8333, 0.8333, 0.1077], ["Si", 0.6667, 1.0, 0.1077], ["Si", 0.8333, 0.3333, 0.1077], ["Si", 0.0, 0.6667, 0.1077], ["Si", 0.0, 0.1667, 0.1077], ["C", 0.1667, 0.6667, 0.1212], ["C", 0.3333, 0.0, 0.1212], ["C", 0.1667, 0.1667, 0.1212], ["C", 0.3333, 0.5, 0.1212], ["C", 0.5, 0.8333, 0.1212], ["C", 0.5, 0.3333, 0.1212], ["C", 0.6667, 0.6667, 0.1212], ["C", 0.8333, 0.0, 0.1212], ["C", 0.6667, 0.1667, 0.1212], ["C", 0.8333, 0.5, 0.1212], ["C", 0.0, 0.8333, 0.1212], ["C", 0.0, 0.3333, 0.1212], ["Si", 0.1667, 0.6667, 0.1616], ["Si", 0.3333, 0.0, 0.1616], ["Si", 0.1667, 0.1667, 0.1616], ["Si", 0.3333, 0.5, 0.1616], ["Si", 0.5, 0.8333, 0.1616], ["Si", 0.5, 0.3333, 0.1616], ["Si", 0.6667, 0.6667, 0.1616], ["Si", 0.8333, 0.0, 0.1616], ["Si", 0.6667, 0.1667, 0.1616], ["Si", 0.8333, 0.5, 0.1616], ["Si", 0.0, 0.8333, 0.1616], ["Si", 0.0, 0.3333, 0.1616], ["C", 1.0, 0.5, 0.1749], ["C", 0.1667, 0.8333, 0.1749], ["C", 0.0, 0.0, 0.1749], ["C", 0.1667, 0.3333, 0.1749], ["C", 0.3333, 0.6667, 0.1749], ["C", 0.3333, 0.1667, 0.1749], ["C", 0.5, 0.5, 0.1749], ["C", 0.6667, 0.8333, 0.1749], ["C", 0.5, 1.0, 0.1749], ["C", 0.6667, 0.3333, 0.1749], ["C", 0.8333, 0.6667, 0.1749], ["C", 0.8333, 0.1667, 0.1749], ["Si", 1.0, 0.5, 0.2154], ["Si", 0.1667, 0.8333, 0.2154], ["Si", 0.0, 0.0, 0.2154], ["Si", 0.1667, 0.3333, 0.2154], ["Si", 0.3333, 0.6667, 0.2154], ["Si", 0.3333, 0.1667, 0.2154], ["Si", 0.5, 0.5, 0.2154], ["Si", 0.6667, 0.8333, 0.2154], ["Si", 0.5, 1.0, 0.2154], ["Si", 0.6667, 0.3333, 0.2154], ["Si", 0.8333, 0.6667, 0.2154], ["Si", 0.8333, 0.1667, 0.2154], ["C", 0.1667, 0.6667, 0.2289], ["C", 0.3333, 0.0, 0.2289], ["C", 0.1667, 0.1667, 0.2289], ["C", 0.3333, 0.5, 0.2289], ["C", 0.5, 0.8333, 0.2289], ["C", 0.5, 0.3333, 0.2289], ["C", 0.6667, 0.6667, 0.2289], ["C", 0.8333, 0.0, 0.2289], ["C", 0.6667, 0.1667, 0.2289], ["C", 0.8333, 0.5, 0.2289], ["C", 0.0, 0.8333, 0.2289], ["C", 0.0, 0.3333, 0.2289], ["H", 0.1667, 0.6667, 0.2518], ["H", 0.3333, 0.0, 0.2518], ["H", 0.1667, 0.1667, 0.2518], ["H", 0.3333, 0.5, 0.2518], ["H", 0.5, 0.8333, 0.2518], ["H", 0.5, 0.3333, 0.2518], ["H", 0.6667, 0.6667, 0.2518], ["H", 0.8333, 0.0, 0.2518], ["H", 0.6667, 0.1667, 0.2518], ["H", 0.8333, 0.5, 0.2518], ["H", 0.0, 0.8333, 0.2518], ["H", 0.0, 0.3333, 0.2518], ["O", 0.3561, 0.513, 0.8804], ["O", 0.0711, 0.1218, 0.6908], ["O", 0.0246, 0.9005, 0.9227], ["O", 0.3034, 0.7305, 0.6919], ["O", 0.4532, 0.9926, 0.693], ["B", 0.8545, 0.4863, 0.7718], ["Ge", 0.7505, 0.6214, 0.9078], ["O", 0.3832, 0.1857, 0.6201], ["O", 0.2873, 0.2367, 0.7325], ["B", 0.831, 0.7624, 0.6726], ["O", 0.5397, 0.5266, 0.6219], ["O", 0.7067, 0.2851, 0.8798], ["O", 0.8876, 0.328, 0.6632], ["B", 0.9252, 0.3087, 0.7517], ["O", 0.0658, 0.5646, 0.6798], ["O", 0.1772, 0.037, 0.6565], ["B", 0.0646, 0.9145, 0.6407], ["O", 0.0073, 0.9875, 0.9667], ["O", 0.7357, 0.924, 0.7315], ["O", 0.2228, 0.5666, 0.7294], ["O", 0.8329, 0.6476, 0.9676], ["O", 0.2193, 0.6873, 0.7991], ["Ge", 0.2326, 0.3741, 0.8582], ["B", 0.6337, 0.1818, 0.9008], ["O", 0.9565, 0.507, 0.9645], ["B", 0.2608, 0.7035, 0.7219], ["O", 0.0693, 0.3598, 0.7571], ["B", 0.8565, 0.4537, 0.828], ["O", 0.818, 0.5268, 0.9249], ["O", 0.2507, 0.2888, 0.6605], ["O", 0.31, 0.5201, 0.7726], ["O", 0.5369, 0.023, 0.9638], ["O", 0.2523, 0.511, 0.6645], ["B", 0.1986, 0.4828, 0.7535], ["O", 0.6503, 0.4591, 0.7245], ["O", 0.1452, 0.9333, 0.7257], ["O", 0.2464, 0.1895, 0.7903], ["O", 0.0878, 0.248, 0.8779], ["O", 0.433, 0.1217, 0.8233], ["B", 0.2533, 0.9276, 0.74], ["O", 0.9171, 0.0199, 0.8965], ["O", 0.1364, 0.849, 0.6229], ["O", 0.6518, 0.9493, 0.9251], ["O", 0.3462, 0.7798, 0.9196], ["O", 0.178, 0.4418, 0.8298], ["B", 0.4311, 0.469, 0.898], ["O", 0.1665, 0.8585, 0.8159], ["B", 0.8652, 0.6755, 0.8509], ["B", 0.4377, 0.7769, 0.8458], ["B", 0.165, 0.1443, 0.6679], ["O", 0.799, 0.6443, 0.6186], ["O", 0.5404, 0.298, 0.7759], ["B", 0.5066, 0.8434, 0.6303], ["O", 0.4895, 0.4901, 0.9664], ["O", 0.6432, 0.3118, 0.6206], ["B", 0.7496, 0.806, 0.723], ["O", 0.9944, 0.9761, 0.6216], ["B", 0.7215, 0.5764, 0.7422], ["O", 0.3249, 0.6651, 0.9643], ["B", 0.3899, 0.7108, 0.9384], ["B", 0.6978, 0.3836, 0.7087], ["B", 0.5106, 0.2266, 0.634], ["B", 0.53, 0.1408, 0.6865], ["Ge", 0.5725, 0.1689, 0.7969], ["O", 0.5073, 0.6966, 0.9303], ["O", 0.6949, 0.6892, 0.7407], ["B", 0.8057, 0.2676, 0.8649], ["O", 0.3276, 0.8102, 0.8431], ["B", 0.677, 0.6107, 0.6343], ["O", 0.3348, 0.1824, 0.9651], ["B", 0.4309, 0.8694, 0.6801], ["B", 0.2012, 0.5896, 0.6758], ["B", 0.6723, 0.0941, 0.9478], ["Ge", 0.1165, 0.0827, 0.7235], ["B", 0.8257, 0.5136, 0.9555], ["O", 0.8321, 0.1674, 0.7454], ["O", 0.8501, 0.1991, 0.6206], ["O", 0.3436, 0.3086, 0.846], ["O", 0.4563, 0.6932, 0.8254], ["Ge", 0.3646, 0.2067, 0.7626], ["O", 0.1399, 0.8586, 0.9637], ["O", 0.119, 0.0266, 0.8384], ["O", 0.1739, 0.3711, 0.6214], ["O", 0.8531, 0.7156, 0.8778], ["Ge", 0.2959, 0.5788, 0.8065], ["O", 0.2602, 0.8016, 0.7389], ["B", 0.9016, 0.3294, 0.6342], ["O", 0.3703, 0.7124, 0.6205], ["O", 0.5096, 0.1933, 0.6619], ["Ge", 0.3392, 0.338, 0.9512], ["O", 0.8701, 0.4009, 0.7517], ["O", 0.865, 0.3408, 0.84], ["O", 0.5749, 0.525, 0.8958], ["O", 0.8861, 0.4746, 0.7995], ["O", 0.1823, 0.334, 0.9648], ["O", 0.5297, 0.8278, 0.8684], ["O", 0.826, 0.817, 0.6992], ["O", 0.5069, 0.8481, 0.6609], ["Ge", 0.2902, 0.1571, 0.8247], ["O", 0.6962, 0.6553, 0.6619], ["B", 0.2385, 0.7858, 0.8196], ["O", 0.9801, 0.0568, 0.7471], ["B", 0.8505, 0.0497, 0.7408], ["O", 0.8282, 0.4644, 0.695], ["O", 0.3471, 0.3488, 0.9149], ["O", 0.9581, 0.8096, 0.6598], ["O", 0.8, 0.1395, 0.9643], ["O", 0.767, 0.7963, 0.9209], ["B", 0.6475, 0.8174, 0.937], ["B", 0.0705, 0.8892, 0.8292], ["B", 0.9103, 0.9143, 0.9127], ["O", 0.6905, 0.1956, 0.9269], ["O", 0.6832, 0.8341, 0.966], ["O", 0.6137, 0.2348, 0.7074], ["O", 0.8194, 0.5341, 0.8448], ["O", 0.9301, 0.783, 0.8312], ["O", 0.5073, 0.06, 0.8922], ["O", 0.9685, 0.4626, 0.6206], ["B", 0.9255, 0.4502, 0.6789], ["O", 0.8346, 0.1606, 0.8739], ["O", 0.6938, 0.3824, 0.9667], ["Ge", 0.5025, 0.8989, 0.9001], ["O", 0.6348, 0.8375, 0.6199], ["B", 0.0578, 0.911, 0.9513], ["B", 0.2257, 0.3887, 0.6488], ["B", 0.948, 0.1445, 0.8822], ["O", 0.3517, 0.0334, 0.7574], ["O", 0.5081, 0.9763, 0.6195], ["O", 0.8115, 0.5816, 0.7637]]}, "structure_after_r2scan": {"lattice_angstrom": [[9.228, 5.328, 0.0], [-9.228, 5.328, 0.0], [0.0, 0.0, 46.749]], "sites_fractional": [["Si", 0.9957, 0.494, 0.5865], ["Si", 0.1616, 0.8352, 0.5887], ["Si", 0.9998, 0.9951, 0.588], ["Si", 0.1695, 0.3368, 0.5868], ["Si", 0.3386, 0.6733, 0.5867], ["Si", 0.3409, 0.1688, 0.5864], ["Si", 0.5075, 0.506, 0.5868], ["Si", 0.663, 0.8351, 0.5857], ["Si", 0.5009, 0.9944, 0.5857], ["Si", 0.6623, 0.3291, 0.5858], ["Si", 0.8285, 0.6636, 0.5846], ["Si", 0.8358, 0.1695, 0.5858], ["C", 0.1635, 0.6656, 0.5751], ["C", 0.3321, 0.9975, 0.5734], ["C", 0.1686, 0.1662, 0.5749], ["C", 0.3365, 0.502, 0.5739], ["C", 0.4989, 0.8324, 0.57], ["C", 0.501, 0.3366, 0.5721], ["C", 0.6661, 0.6701, 0.5715], ["C", 0.8349, 0.0009, 0.574], ["C", 0.6661, 0.1649, 0.5725], ["C", 0.8307, 0.4961, 0.5727], ["C", 0.9965, 0.8298, 0.5722], ["C", 0.0029, 0.3331, 0.5719], ["Si", 0.1664, 0.6671, 0.5335], ["Si", 0.3332, 0.9993, 0.533], ["Si", 0.1673, 0.1668, 0.5334], ["Si", 0.3348, 0.501, 0.5331], ["Si", 0.5002, 0.8334, 0.5315], ["Si", 0.5005, 0.3346, 0.5323], ["Si", 0.6665, 0.6677, 0.532], ["Si", 0.834, 0.0003, 0.5331], ["Si", 0.6667, 0.1664, 0.5324], ["Si", 0.833, 0.4992, 0.5325], ["Si", 0.9999, 0.8332, 0.5325], ["Si", 0.001, 0.3337, 0.5323], ["C", 0.1667, 0.5, 0.519], ["C", 0.3333, 0.8333, 0.519], ["C", 0.1667, 1.0, 0.519], ["C", 0.3333, 0.3333, 0.519], ["C", 0.5, 0.6667, 0.519], ["C", 0.5, 0.1667, 0.519], ["C", 0.6667, 0.5, 0.519], ["C", 0.8333, 0.8333, 0.519], ["C", 0.6667, 1.0, 0.519], ["C", 0.8333, 0.3333, 0.519], ["C", 0.0, 0.6667, 0.519], ["C", 0.0, 0.1667, 0.519], ["Si", 0.1667, 0.5, 0.4785], ["Si", 0.3333, 0.8333, 0.4785], ["Si", 0.1667, 1.0, 0.4785], ["Si", 0.3333, 0.3333, 0.4785], ["Si", 0.5, 0.6667, 0.4785], ["Si", 0.5, 0.1667, 0.4785], ["Si", 0.6667, 0.5, 0.4785], ["Si", 0.8333, 0.8333, 0.4785], ["Si", 0.6667, 1.0, 0.4785], ["Si", 0.8333, 0.3333, 0.4785], ["Si", 0.0, 0.6667, 0.4785], ["Si", 0.0, 0.1667, 0.4785], ["C", 0.1667, 0.6667, 0.465], ["C", 0.3333, 0.0, 0.465], ["C", 0.1667, 0.1667, 0.465], ["C", 0.3333, 0.5, 0.465], ["C", 0.5, 0.8333, 0.465], ["C", 0.5, 0.3333, 0.465], ["C", 0.6667, 0.6667, 0.465], ["C", 0.8333, 0.0, 0.465], ["C", 0.6667, 0.1667, 0.465], ["C", 0.8333, 0.5, 0.465], ["C", 0.0, 0.8333, 0.465], ["C", 0.0, 0.3333, 0.465], ["Si", 0.1667, 0.6667, 0.4246], ["Si", 0.3333, 0.0, 0.4246], ["Si", 0.1667, 0.1667, 0.4246], ["Si", 0.3333, 0.5, 0.4246], ["Si", 0.5, 0.8333, 0.4246], ["Si", 0.5, 0.3333, 0.4246], ["Si", 0.6667, 0.6667, 0.4246], ["Si", 0.8333, 0.0, 0.4246], ["Si", 0.6667, 0.1667, 0.4246], ["Si", 0.8333, 0.5, 0.4246], ["Si", 0.0, 0.8333, 0.4246], ["Si", 0.0, 0.3333, 0.4246], ["C", 1.0, 0.5, 0.4113], ["C", 0.1667, 0.8333, 0.4113], ["C", 0.0, 0.0, 0.4113], ["C", 0.1667, 0.3333, 0.4113], ["C", 0.3333, 0.6667, 0.4113], ["C", 0.3333, 0.1667, 0.4113], ["C", 0.5, 0.5, 0.4113], ["C", 0.6667, 0.8333, 0.4113], ["C", 0.5, 1.0, 0.4113], ["C", 0.6667, 0.3333, 0.4113], ["C", 0.8333, 0.6667, 0.4113], ["C", 0.8333, 0.1667, 0.4113], ["Si", 1.0, 0.5, 0.3708], ["Si", 0.1667, 0.8333, 0.3708], ["Si", 0.0, 0.0, 0.3708], ["Si", 0.1667, 0.3333, 0.3708], ["Si", 0.3333, 0.6667, 0.3708], ["Si", 0.3333, 0.1667, 0.3708], ["Si", 0.5, 0.5, 0.3708], ["Si", 0.6667, 0.8333, 0.3708], ["Si", 0.5, 1.0, 0.3708], ["Si", 0.6667, 0.3333, 0.3708], ["Si", 0.8333, 0.6667, 0.3708], ["Si", 0.8333, 0.1667, 0.3708], ["C", 0.1667, 0.6667, 0.3573], ["C", 0.3333, 0.0, 0.3573], ["C", 0.1667, 0.1667, 0.3573], ["C", 0.3333, 0.5, 0.3573], ["C", 0.5, 0.8333, 0.3573], ["C", 0.5, 0.3333, 0.3573], ["C", 0.6667, 0.6667, 0.3573], ["C", 0.8333, 0.0, 0.3573], ["C", 0.6667, 0.1667, 0.3573], ["C", 0.8333, 0.5, 0.3573], ["C", 0.0, 0.8333, 0.3573], ["C", 0.0, 0.3333, 0.3573], ["H", 0.1667, 0.6667, 0.3344], ["H", 0.3333, 0.0, 0.3344], ["H", 0.1667, 0.1667, 0.3344], ["H", 0.3333, 0.5, 0.3344], ["H", 0.5, 0.8333, 0.3344], ["H", 0.5, 0.3333, 0.3344], ["H", 0.6667, 0.6667, 0.3344], ["H", 0.8333, 0.0, 0.3344], ["H", 0.6667, 0.1667, 0.3344], ["H", 0.8333, 0.5, 0.3344], ["H", 0.0, 0.8333, 0.3344], ["H", 0.0, 0.3333, 0.3344], ["Si", 0.9931, 0.5006, 0.9984], ["Si", 0.1619, 0.8354, 0.9985], ["Si", 0.0008, 0.9977, 0.0007], ["Si", 0.1679, 0.3331, 0.9995], ["Si", 0.3325, 0.6663, 0.9987], ["Si", 0.3347, 0.1667, 0.0005], ["Si", 0.5009, 0.4987, 0.0012], ["Si", 0.669, 0.8319, 0.9985], ["Si", 0.5068, 0.0057, 0.9988], ["Si", 0.6711, 0.3398, 0.0012], ["Si", 0.8325, 0.6619, 0.0012], ["Si", 0.8284, 0.1651, 0.9991], ["C", 0.1646, 0.6672, 0.0115], ["C", 0.3339, 0.998, 0.0119], ["C", 0.1661, 0.1656, 0.0138], ["C", 0.3323, 0.5005, 0.0136], ["C", 0.5005, 0.8336, 0.0119], ["C", 0.4993, 0.3314, 0.0146], ["C", 0.6658, 0.6657, 0.0136], ["C", 0.8334, 0.9998, 0.0127], ["C", 0.6666, 0.1687, 0.0144], ["C", 0.8337, 0.4997, 0.0164], ["C", 0.9974, 0.8308, 0.0145], ["C", 0.9988, 0.3327, 0.0113], ["Si", 0.1661, 0.6671, 0.0527], ["Si", 0.3339, 0.9998, 0.0531], ["Si", 0.1669, 0.167, 0.0538], ["Si", 0.3334, 0.5005, 0.0536], ["Si", 0.5005, 0.8338, 0.0529], ["Si", 0.5005, 0.3332, 0.0542], ["Si", 0.6669, 0.6669, 0.0537], ["Si", 0.8336, 0.0003, 0.0533], ["Si", 0.667, 0.1676, 0.0539], ["Si", 0.8341, 0.5004, 0.0548], ["Si", 0.9998, 0.8328, 0.054], ["Si", 0.9999, 0.3336, 0.0528], ["C", 0.1667, 0.5, 0.0672], ["C", 0.3333, 0.8333, 0.0672], ["C", 0.1667, 1.0, 0.0672], ["C", 0.3333, 0.3333, 0.0672], ["C", 0.5, 0.6667, 0.0672], ["C", 0.5, 0.1667, 0.0672], ["C", 0.6667, 0.5, 0.0672], ["C", 0.8333, 0.8333, 0.0672], ["C", 0.6667, 1.0, 0.0672], ["C", 0.8333, 0.3333, 0.0672], ["C", 0.0, 0.6667, 0.0672], ["C", 0.0, 0.1667, 0.0672], ["Si", 0.1667, 0.5, 0.1077], ["Si", 0.3333, 0.8333, 0.1077], ["Si", 0.1667, 1.0, 0.1077], ["Si", 0.3333, 0.3333, 0.1077], ["Si", 0.5, 0.6667, 0.1077], ["Si", 0.5, 0.1667, 0.1077], ["Si", 0.6667, 0.5, 0.1077], ["Si", 0.8333, 0.8333, 0.1077], ["Si", 0.6667, 1.0, 0.1077], ["Si", 0.8333, 0.3333, 0.1077], ["Si", 0.0, 0.6667, 0.1077], ["Si", 0.0, 0.1667, 0.1077], ["C", 0.1667, 0.6667, 0.1212], ["C", 0.3333, 0.0, 0.1212], ["C", 0.1667, 0.1667, 0.1212], ["C", 0.3333, 0.5, 0.1212], ["C", 0.5, 0.8333, 0.1212], ["C", 0.5, 0.3333, 0.1212], ["C", 0.6667, 0.6667, 0.1212], ["C", 0.8333, 0.0, 0.1212], ["C", 0.6667, 0.1667, 0.1212], ["C", 0.8333, 0.5, 0.1212], ["C", 0.0, 0.8333, 0.1212], ["C", 0.0, 0.3333, 0.1212], ["Si", 0.1667, 0.6667, 0.1616], ["Si", 0.3333, 0.0, 0.1616], ["Si", 0.1667, 0.1667, 0.1616], ["Si", 0.3333, 0.5, 0.1616], ["Si", 0.5, 0.8333, 0.1616], ["Si", 0.5, 0.3333, 0.1616], ["Si", 0.6667, 0.6667, 0.1616], ["Si", 0.8333, 0.0, 0.1616], ["Si", 0.6667, 0.1667, 0.1616], ["Si", 0.8333, 0.5, 0.1616], ["Si", 0.0, 0.8333, 0.1616], ["Si", 0.0, 0.3333, 0.1616], ["C", 1.0, 0.5, 0.1749], ["C", 0.1667, 0.8333, 0.1749], ["C", 0.0, 0.0, 0.1749], ["C", 0.1667, 0.3333, 0.1749], ["C", 0.3333, 0.6667, 0.1749], ["C", 0.3333, 0.1667, 0.1749], ["C", 0.5, 0.5, 0.1749], ["C", 0.6667, 0.8333, 0.1749], ["C", 0.5, 1.0, 0.1749], ["C", 0.6667, 0.3333, 0.1749], ["C", 0.8333, 0.6667, 0.1749], ["C", 0.8333, 0.1667, 0.1749], ["Si", 1.0, 0.5, 0.2154], ["Si", 0.1667, 0.8333, 0.2154], ["Si", 0.0, 0.0, 0.2154], ["Si", 0.1667, 0.3333, 0.2154], ["Si", 0.3333, 0.6667, 0.2154], ["Si", 0.3333, 0.1667, 0.2154], ["Si", 0.5, 0.5, 0.2154], ["Si", 0.6667, 0.8333, 0.2154], ["Si", 0.5, 1.0, 0.2154], ["Si", 0.6667, 0.3333, 0.2154], ["Si", 0.8333, 0.6667, 0.2154], ["Si", 0.8333, 0.1667, 0.2154], ["C", 0.1667, 0.6667, 0.2289], ["C", 0.3333, 0.0, 0.2289], ["C", 0.1667, 0.1667, 0.2289], ["C", 0.3333, 0.5, 0.2289], ["C", 0.5, 0.8333, 0.2289], ["C", 0.5, 0.3333, 0.2289], ["C", 0.6667, 0.6667, 0.2289], ["C", 0.8333, 0.0, 0.2289], ["C", 0.6667, 0.1667, 0.2289], ["C", 0.8333, 0.5, 0.2289], ["C", 0.0, 0.8333, 0.2289], ["C", 0.0, 0.3333, 0.2289], ["H", 0.1667, 0.6667, 0.2518], ["H", 0.3333, 0.0, 0.2518], ["H", 0.1667, 0.1667, 0.2518], ["H", 0.3333, 0.5, 0.2518], ["H", 0.5, 0.8333, 0.2518], ["H", 0.5, 0.3333, 0.2518], ["H", 0.6667, 0.6667, 0.2518], ["H", 0.8333, 0.0, 0.2518], ["H", 0.6667, 0.1667, 0.2518], ["H", 0.8333, 0.5, 0.2518], ["H", 0.0, 0.8333, 0.2518], ["H", 0.0, 0.3333, 0.2518], ["O", 0.3504, 0.4754, 0.8776], ["O", 0.0884, 0.1078, 0.6961], ["O", 0.023, 0.8832, 0.9229], ["O", 0.3034, 0.7126, 0.6921], ["O", 0.4382, 0.9726, 0.6916], ["B", 0.8588, 0.4649, 0.7733], ["Ge", 0.7473, 0.5986, 0.9076], ["O", 0.3781, 0.1794, 0.6206], ["O", 0.3134, 0.2086, 0.7344], ["B", 0.832, 0.7518, 0.6728], ["O", 0.5378, 0.5226, 0.6219], ["O", 0.7069, 0.2463, 0.8765], ["O", 0.8828, 0.3183, 0.6632], ["B", 0.9548, 0.2891, 0.7559], ["O", 0.0644, 0.5434, 0.6835], ["O", 0.1736, 0.0207, 0.6585], ["B", 0.0657, 0.9065, 0.6402], ["O", 0.0093, 0.9821, 0.9661], ["O", 0.7589, 0.9077, 0.7354], ["O", 0.2486, 0.546, 0.7281], ["O", 0.8296, 0.635, 0.9673], ["O", 0.1916, 0.6021, 0.8], ["Ge", 0.233, 0.3188, 0.8586], ["B", 0.6288, 0.1524, 0.8983], ["O", 0.9567, 0.499, 0.9649], ["B", 0.2744, 0.6805, 0.7226], ["O", 0.1, 0.3354, 0.7552], ["B", 0.8571, 0.4263, 0.8289], ["O", 0.8124, 0.504, 0.9252], ["O", 0.236, 0.2698, 0.6612], ["O", 0.3389, 0.4988, 0.7707], ["O", 0.5368, 0.0319, 0.9642], ["O", 0.2483, 0.4964, 0.664], ["B", 0.2277, 0.4604, 0.7518], ["O", 0.6364, 0.425, 0.7254], ["O", 0.158, 0.9048, 0.7276], ["O", 0.313, 0.2094, 0.7933], ["O", 0.0764, 0.2191, 0.8779], ["O", 0.4554, 0.0822, 0.8231], ["B", 0.2628, 0.8969, 0.7429], ["O", 0.9095, 0.9825, 0.8932], ["O", 0.1385, 0.845, 0.6226], ["O", 0.6481, 0.9154, 0.9199], ["O", 0.3425, 0.7527, 0.9173], ["O", 0.1895, 0.3643, 0.8256], ["B", 0.4331, 0.4475, 0.8964], ["O", 0.1652, 0.8014, 0.81], ["B", 0.8926, 0.65, 0.8537], ["B", 0.4263, 0.7274, 0.8443], ["B", 0.1645, 0.1293, 0.6708], ["O", 0.7963, 0.6413, 0.6185], ["O", 0.5802, 0.2484, 0.7737], ["B", 0.5053, 0.8361, 0.6302], ["O", 0.4925, 0.4813, 0.9666], ["O", 0.6384, 0.3055, 0.6208], ["B", 0.7638, 0.7895, 0.7244], ["O", 0.9996, 0.9737, 0.622], ["B", 0.7243, 0.5493, 0.7407], ["O", 0.3231, 0.6594, 0.9641], ["B", 0.3859, 0.6901, 0.9377], ["B", 0.6898, 0.3532, 0.7101], ["B", 0.5061, 0.2191, 0.6343], ["B", 0.5205, 0.1207, 0.6858], ["Ge", 0.582, 0.1009, 0.795], ["O", 0.5002, 0.6683, 0.9311], ["O", 0.7011, 0.6639, 0.7393], ["B", 0.7947, 0.2205, 0.8597], ["O", 0.3102, 0.7506, 0.841], ["B", 0.6746, 0.6061, 0.6344], ["O", 0.335, 0.1761, 0.9654], ["B", 0.4241, 0.8515, 0.6797], ["B", 0.1994, 0.5725, 0.6772], ["B", 0.6703, 0.119, 0.9507], ["Ge", 0.1378, 0.0596, 0.7275], ["B", 0.8239, 0.5003, 0.9558], ["O", 0.8559, 0.1466, 0.7513], ["O", 0.8478, 0.1947, 0.6204], ["O", 0.3434, 0.2422, 0.8538], ["O", 0.4513, 0.6449, 0.8247], ["Ge", 0.4012, 0.1867, 0.764], ["O", 0.142, 0.8528, 0.964], ["O", 0.1391, 0.9889, 0.8311], ["O", 0.1703, 0.3587, 0.6213], ["O", 0.858, 0.691, 0.8785], ["Ge", 0.2978, 0.5198, 0.8059], ["O", 0.2752, 0.7739, 0.7412], ["B", 0.8994, 0.3243, 0.6342], ["O", 0.3686, 0.7066, 0.6204], ["O", 0.5059, 0.1824, 0.6619], ["Ge", 0.3419, 0.3318, 0.9513], ["O", 0.9084, 0.3856, 0.7596], ["O", 0.8415, 0.292, 0.8339], ["O", 0.5771, 0.5089, 0.8927], ["O", 0.8487, 0.4696, 0.8022], ["O", 0.1859, 0.3311, 0.9645], ["O", 0.521, 0.791, 0.866], ["O", 0.8364, 0.8065, 0.6995], ["O", 0.5057, 0.836, 0.6609], ["Ge", 0.3195, 0.1264, 0.8255], ["O", 0.6956, 0.6485, 0.6623], ["B", 0.2224, 0.7177, 0.8171], ["O", 0.003, 0.0329, 0.7516], ["B", 0.8747, 0.03, 0.7456], ["O", 0.8284, 0.4363, 0.6999], ["O", 0.3557, 0.3339, 0.9152], ["O", 0.9568, 0.7958, 0.6586], ["O", 0.7977, 0.1518, 0.9648], ["O", 0.7649, 0.769, 0.9212], ["B", 0.6411, 0.7966, 0.9352], ["B", 0.0841, 0.8472, 0.8247], ["B", 0.9052, 0.886, 0.9116], ["O", 0.6833, 0.1836, 0.925], ["O", 0.6798, 0.8294, 0.9646], ["O", 0.6072, 0.2058, 0.7073], ["O", 0.8772, 0.5149, 0.8516], ["O", 0.9466, 0.7493, 0.8323], ["O", 0.5026, 0.0295, 0.8908], ["O", 0.9669, 0.4582, 0.621], ["B", 0.9236, 0.4305, 0.6816], ["O", 0.8254, 0.1141, 0.8673], ["O", 0.6936, 0.368, 0.9673], ["Ge", 0.4993, 0.8678, 0.8973], ["O", 0.6336, 0.8314, 0.6197], ["B", 0.0586, 0.9025, 0.9512], ["B", 0.2181, 0.3729, 0.6488], ["B", 0.9382, 0.1053, 0.8789], ["O", 0.3554, 0.9994, 0.7615], ["O", 0.5071, 0.9704, 0.6197], ["O", 0.8278, 0.5571, 0.7586]]}, "definitions": "The barrier for holes is the channel's valence edge less the insulator's, and that for electrons is the insulator's conduction edge less the channel's. By our own rule, the glass's valence edge passes over one filled level for every 20 anions, which in oxides usually puts it 0.2 to 0.7 eV under the highest, and with nitrogen can put it further. Its conduction edge passes over up to as many empty levels that are spread over fewer than ten atoms.", "run_times": ["r²SCAN and HSE06 on the channel's crystal (8 atoms): 8 s on 16 vCPUs (Intel Xeon).", "melt, quench and vibrations of the glass with PET-MAD, 6 runs (130 atoms): 2,185 to 4,788 s each on 4 vCPUs (AMD EPYC, Intel Xeon).", "r²SCAN relaxation of the glass in the DFT code, 6 runs (130 atoms): 280 to 979 s each on 16 vCPUs (AMD EPYC, Intel Xeon).", "levels of the glass in the DFT code, once with HSE06 and twice with dielectric-dependent PBE0, 6 runs (130 atoms): 328 to 1,250 s each on 16 vCPUs (AMD EPYC, Intel Xeon).", "melt and quench of the insulator on the channel with PET-MAD, 10 runs (297 atoms): 1,166 to 2,501 s each on 16 vCPUs (AMD EPYC, Intel Xeon).", "r²SCAN relaxation of the stack in the DFT code, 10 runs (393 atoms): 218 to 578 s each on 16 vCPUs (AMD EPYC, Intel Xeon)."]}